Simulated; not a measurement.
{"formula": "C20H44Li2N4", "space_group": "P-1", "property": "band gap under pressure", "method": {"name": "r²SCAN+rVV10, from cells of slightly less and more volume with the shape and atoms relaxed, at 0 K", "program": "dft", "known_error": "In our tests of r²SCAN on nine mostly stiff crystals without moments, the gap's dE/d ln V was on average 1.0 eV from the measured one and its dE/dP 7 meV per GPa, though a soft crystal's error per GPa can be many times that."}, "notes": ["Its molecules, chains or layers are only weakly bound to one another, so the modulus, and any slope per GPa, is rough.", "The remaining notes are on the crystal's structure and ground state.", "The gap in r²SCAN+rVV10 is typically 20 to 30% too narrow, by our tests."], "structure": {"cell": {"a": 7.674, "b": 8.805, "c": 9.04, "alpha": 108.26, "beta": 111.68, "gamma": 91.66}, "sites": [["Li", "2i", 0.0519, 0.3752, 0.0087], ["C", "2i", 0.0004, 0.4388, 0.6948], ["C", "2i", 0.043, 0.2803, 0.5921], ["C", "2i", 0.0923, 0.0109, 0.9886], ["C", "2i", 0.1399, 0.8369, 0.5296], ["C", "2i", 0.1853, 0.5558, 0.8068], ["C", "2i", 0.2572, 0.2382, 0.2498], ["C", "2i", 0.2627, 0.8544, 0.4348], ["C", "2i", 0.2862, 0.6871, 0.3296], ["C", "2i", 0.3513, 0.191, 0.0186], ["C", "2i", 0.4223, 0.709, 0.2486], ["N", "2i", 0.1058, 0.5856, 0.2078], ["N", "2i", 0.1878, 0.1803, 0.0639], ["H", "2i", 0.0647, 0.9706, 0.8536], ["H", "2i", 0.0854, 0.5089, 0.4011], ["H", "2i", 0.1257, 0.3059, 0.5241], ["H", "2i", 0.1324, 0.2267, 0.6822], ["H", "2i", 0.1105, 0.9549, 0.5938], ["H", "2i", 0.1389, 0.2401, 0.2889], ["H", "2i", 0.1625, 0.6755, 0.8745], ["H", "2i", 0.1884, 0.9346, 0.0448], ["H", "2i", 0.1958, 0.9189, 0.3473], ["H", "2i", 0.2186, 0.7887, 0.6291], ["H", "2i", 0.2614, 0.5736, 0.7309], ["H", "2i", 0.2784, 0.5091, 0.9014], ["H", "2i", 0.3062, 0.1407, 0.8811], ["H", "2i", 0.3332, 0.362, 0.3018], ["H", "2i", 0.3532, 0.1608, 0.3032], ["H", "2i", 0.359, 0.6293, 0.425], ["H", "2i", 0.3651, 0.7728, 0.1592], ["H", "2i", 0.4018, 0.9268, 0.5244], ["H", "2i", 0.4165, 0.3176, 0.0637], ["H", "2i", 0.4494, 0.5925, 0.1792], ["H", "2i", 0.4605, 0.1249, 0.077], ["H", "2i", 0.4412, 0.2201, 0.6548]], "relaxed_in": "r²SCAN+rVV10", "starting_structure": "a measured one from the Crystallography Open Database"}, "values": {"gap_slope_with_pressure_meV_per_GPa": 216, "gap_slope_with_log_volume_eV": -2.44, "least_direct_gap_slope_with_log_volume_eV": -2.58, "hydrostatic_bulk_modulus_GPa": 11.3}, "ground_state": {"method": "r²SCAN+rVV10", "program": "dft", "energy_above_hull_meV_per_atom": 102, "band_gap_eV": 3.39, "magnetic_order": "none"}, "notes_on_the_results": {"notes": ["With 2% less and more volume (steps of 0.02 in ln V), and the shape and atoms relaxed, the pressure changes by +0.25 and −0.20 GPa, which is a bulk modulus of 11.3 GPa. Each 1% of volume changes a by 0.29%, b by 0.29% and c by 0.42%, and the angles too.", "The r²SCAN+rVV10 gap changes by +49 meV when squeezed and by −48 meV when stretched, so dE/d ln V is −2.44 eV and dE/dP is 215.8 meV per GPa.", "The least direct gap changes by +52 meV when squeezed and by −51 meV when stretched, so its dE/d ln V is −2.58 eV and its dE/dP is 228.3 meV per GPa.", "The remaining notes are on the crystal's structure and ground state.", "Its volume ends 6% smaller than in the measured structure from which it began. The calculation leaves out thermal and zero-point expansion."]}, "run_times": {"this_property": ["r²SCAN+rVV10 relaxation in a fixed cell, 11 runs (70 atoms, 80 k-points): from 26 s (1 step) to 95 s (8 steps) on 16 vCPUs (AMD EPYC), summing to 10 min.", "r²SCAN+rVV10 single point with band energies, 3 runs (70 atoms, 3×3×3 k-mesh, bands at 64 k-points): 18 to 21 s each on 16 vCPUs (AMD EPYC), summing to 57 s.", "Together these used 3.0 vCPU-hours."]}}